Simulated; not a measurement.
{"formula": "HfTiO4", "space_group": "I4_1/a", "property": "large polarons", "method": {"name": "r²SCAN, by Fröhlich's model and Feynman's solution of it, from the band masses, the Born charges and the vibrations at Γ", "program": "dft", "known_error": "In our tests on six simple semiconductors and halides, the electrons' coupling lay within 20% of the value that follows from measurements in five (listed by Devreese, arXiv:cond-mat/0004497) and was half of it in CuCl (whose measured phonon we took from memory), and holes, edges of d or f bands and compounds of Pb, Bi or Po weren't tested."}, "notes": ["Spin–orbit coupling is left out. Where an edge is made of the levels of Hf, other than s levels, it can change that carrier's mass severalfold, and the other values change with the mass.", "Masses are in electron masses, at the polar phonons' energy from each band edge, and α is the Fröhlich coupling. The model leaves out short-range forces, which can trap a carrier whatever its α.", "Here k is in the reciprocal vectors of the cell that is given.", "The remaining notes are on the crystal's structure and ground state.", "In a wide-gap oxide of Ti, V, Nb, Ta, Mo or W, the gap in r²SCAN is typically 0 to 15% below the measured edge of absorption, by our tests."], "caution": "Some of these results are doubtful; see the notes after them.", "values": {"electron_frohlich_coupling": null, "electron_polaron_binding_meV": null, "electron_polaron_mass_m_e": null, "hole_frohlich_coupling": 3.1, "hole_polaron_binding_meV": 234, "hole_polaron_mass_m_e": 4.7, "mean_longitudinal_polar_phonon_meV": 72}, "structure": {"origin_choice": 2, "cell": {"a": 4.944, "c": 10.421}, "sites": [["Hf", "4a", 0, 0.25, 0.125], ["Ti", "4b", 0, 0.25, 0.625], ["O", "16f", 0.1862, 0.0172, 0.2885]], "relaxed_in": "r²SCAN", "starting_structure": "a calculated one from the Alexandria database"}, "ground_state": {"method": "r²SCAN", "program": "dft", "energy_above_hull_meV_per_atom": 19, "magnetic_order": "none"}, "notes_on_the_results": {"notes": ["ε∞ is 5.32 and ε₀ is 28.2, and 1/ε∞ − 1/ε₀, as a mean over directions, is 0.151. The longitudinal polar modes that screen most lie between 35 and 104 meV.", "Electrons, at a point near k = (0.53, 0.47, 0.06): the conductivity mass is 3.1, and α uses ⟨√m⟩² = 4.8, over 2 bands. Summed over the polar modes, α is 4.69, and with a mean phonon of 72 meV the length √(ħ/2mω) is 3.3 Å. The polaron is bound by 363 meV, and its mass is 34. With the band's anisotropy, the coupling adds to the polaron's mass, to first order, as α = 6.95 would in a round band. The bands' mixing, which is left out, would make the polaron heavier. By direction and band, the masses run from about 1.0 to 160 or more, so one mass stands for them only roughly. The polaron's mass is unsure, since at so strong a coupling it rises steeply with any error in α, and the carrier may trap itself. Another valley at Γ, 0.08 eV further from the gap, is left out. None of these numbers for the electrons counts as a value, since in some directions their band turns back short of the energy at which its mass is fitted, so that the fitted masses jump from one direction to the next.", "Holes, at the zone-boundary point k = (0, 0, 1): the conductivity mass is 2.4, and α uses ⟨√m⟩² = 2.1, over 2 bands. Summed over the polar modes, α is 3.10, and with a mean phonon of 72 meV the length √(ħ/2mω) is 5.0 Å. The polaron is bound by 234 meV, and its mass is 4.7. The bands' mixing, which is left out, would make the polaron heavier. By direction and band, the masses run from about 1.4 to 4.5 or more, so one mass stands for them only roughly. So heavy a carrier, with so short a length, may really be a small polaron, which this model doesn't describe.", "Each band within 0.12 eV of an edge is calculated out to 0.4 Å⁻¹ from it, and interpolated smoothly between the calculated directions. The conductivity mass is from the carriers' mean squared speed in those bands, by Boltzmann's weights. Their kT is set to two fifths of the phonons' energy, so that a parabolic band's current would be carried at that energy.", "For the coupling and the range of masses, a band is taken as a parabola in each direction, which understates α and the polaron's mass where it flattens further out. Where it doesn't reach the phonons' energy, the parabola is fitted where it comes nearest to that, and is rough. In the coupling, a split-off band counts by its Boltzmann factor at 300 K, or is left out if it's over 0.04 eV away and flat in some direction. A polaron's mass is the conductivity mass times the factor that Feynman's whole solution gives for the ellipsoid that best fits its band."]}, "run_times": {"this_property": ["r²SCAN DFPT Γ-point phonons, permittivity and Born charges with their ground state (12 atoms, 75 k-points, further k-points of its own for the field's response): 19 s on 16 vCPUs (AMD EPYC).", "r²SCAN single point with band energies (12 atoms, 75 k-points, bands at 393 k-points): 13 s on 16 vCPUs (AMD EPYC).", "r²SCAN single point with band energies, 5 runs (12 atoms, 75 k-points): from 5 s (bands at 3 k-points) to 10 s (bands at 49 k-points) on 4 vCPUs (AMD EPYC), summing to 34 s.", "Together these used 11 vCPU-minutes."]}}